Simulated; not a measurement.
{"formula": "Ba3Ca2Si2N6", "space_group": "C2/c", "property": "point defect", "of": {"defect": "N vacancy", "site": ["N", "8f", 0.0637, 0.4535, 0.3707]}, "method": {"name": "HSE06 supercell at one k-point, with the atoms held where r²SCAN left them after a search in PBEsol, and corrected for its size", "program": "VASP 6.6.1, with our DFT code for the band gap and the permittivities, and pydefect 0.10.1 for the correction", "known_error": "Seven anion vacancies' levels were 0.5 eV from measured ones on average."}, "notes": ["The remaining notes are on the crystal's structure and ground state.", "The gap in r²SCAN is typically 20 to 30% too narrow, by our tests."], "caution": "Some of these results are doubtful; see the notes after them.", "values": {"host_band_gap_eV": 2.63, "stable_charges": [3, 2, 1, 0], "transition_levels": [{"charges": "+3/+2", "above_valence_band_eV": 0.37, "below_conduction_band_eV": 2.26}, {"charges": "+2/+1", "above_valence_band_eV": 0.84, "below_conduction_band_eV": 1.8}, {"charges": "+1/0", "above_valence_band_eV": 2.37, "below_conduction_band_eV": 0.26}]}, "structure": {"cell": {"a": 10.06, "b": 6.833, "c": 13.288, "beta": 101.51}, "sites": [["Ba", "4e", 0, 0.0964, 0.25], ["Ba", "8f", 0.0599, 0.2373, 0.9923], ["Ca", "8f", 0.152, 0.4406, 0.7174], ["Si", "8f", 0.221, 0.3511, 0.4205], ["N", "8f", 0.0637, 0.4535, 0.3707], ["N", "8f", 0.1671, 0.1036, 0.6613], ["N", "8f", 0.2126, 0.0908, 0.4461]], "relaxed_in": "r²SCAN", "starting_structure": "a calculated one from the Materials Project"}, "ground_state": {"method": "r²SCAN", "program": "our DFT code", "energy_above_hull_meV_per_atom": 0, "magnetic_order": "none"}, "notes_on_the_results": {"notes": ["Charges from +3 to −1 were calculated, in a supercell of 78 atoms whose images lie 10.1 Å apart. There, at one mean-value k-point, away from Γ, VASP relaxed eleven defect structures with PBEsol, and then, with r²SCAN, the best at each charge that the defect held. A relaxation stops, often at its first step in the second functional, once it is predicted to gain under 4 meV more in the first or 8 meV in the second, and that gain is counted. One that runs out of steps may have up to 50 meV left. The size correction (after Kumagai and Oba) uses a static permittivity of 16.4 to 19.9 by axis. Of three sites it is on the one that is lowest at a charge of +3, by 0.16 and 0.46 eV in PBEsol. Its other charges were started only there, and on another site its levels may differ.", "VASP then ran HSE06 on five of the defect's structures and on the perfect cell, with the atoms held. Those are the states that were stable in r²SCAN or might become so, and the hybrid hasn't tested any other charge. The valence-band top is the perfect cell's highest level, moved by r²SCAN's step from its k-point to the true top, and the gap of 2.6 eV is HSE06's by our DFT code.", "As the Fermi level rises through the gap, the defect's charge goes from +3 to +2, then +1, then 0. (+3/+2) lies 0.37 eV above the valence-band top and 2.26 eV below the conduction-band bottom. (+2/+1) lies 0.84 eV above the valence-band top and 1.80 eV below the conduction-band bottom. (+1/0) lies 2.37 eV above the valence-band top and 0.26 eV below the conduction-band bottom. No negative state was found to be stable in the gap (though the crossing (0/−1) lies only 0.03 eV inside the conduction band).", "Counting from the valence-band top, the study from r²SCAN's energies, in the same gap, has (+3/+2) at 0.40 eV; (+2/+1) at 0.91 eV; (+1/0) at 2.36 eV.", "At a charge of +3, its nearest Si (at first 1.74 Å away) moves about 0.4 Å outwards. At a charge of +2, with one unpaired electron and 58% of the atoms' spin on three N and one Si, its nearest Si (at first 1.74 Å away) moves about 0.15 Å outwards. At a charge of +1, its nearest Si (at first 1.74 Å away) moves by under 0.05 Å on average. At a charge of 0, with one unpaired electron and 48% of the atoms' spin on two Ba and one Ca, its nearest Si (at first 1.74 Å away) moves by under 0.05 Å on average.", "HSE06 often makes so wide a gap too narrow, by a few tenths of an eV or, in the widest, by over 2 eV, so levels may lie further from one edge or both than is given, and one just inside the true gap may be missed."]}, "run_times": {"this_property": ["Our DFT code, r²SCAN single point (26 atoms, 24 k-points): 15 s on 4 vCPUs (AMD EPYC).", "Our DFT code, HSE06 single point with band energies (26 atoms, 30 k-points, bands at 2 k-points): 3.7 min on 16 vCPUs (AMD EPYC).", "Our DFT code, r²SCAN single point with band energies (26 atoms, 42 k-points, bands at 4 k-points): 9 s on 16 vCPUs (AMD EPYC).", "Our DFT code, r²SCAN DFPT Γ-point phonons, permittivity and Born charges with their ground state (26 atoms, 36 k-points, further k-points of its own for the field's response): 2.3 min on 16 vCPUs (AMD EPYC).", "pydefect, finite-size charge corrections, 17 runs: 2 to 4 s each on 4 vCPUs, summing to 41 s.", "Its runs, timed or not, include those on the perfect crystal, and the semilocal search for the defect's structures."]}}